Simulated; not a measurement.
{"formula": "LaPtSn2", "space_group": "Cmcm", "property": "plasma frequency and Fermi velocity", "method": {"name": "r²SCAN", "program": "The DFT code and BoltzTraP2 26.3.1", "known_error": "In our tests on 28 metals, its plasma frequencies missed the measured ones by 13% in the median and were mostly too high, most of all in the magnets Fe and FeSn, at 1.7 and 2.6 times the measured."}, "notes": ["BoltzTraP2 interpolated the bands from 1672 irreducible k-points. The sums over the Fermi surface are at 300 K, without spin–orbit coupling. The plasma frequency is Drude's, unscreened. All electrons are taken to have one mean free path λ, which isn't calculated. Correlations that make electrons heavier are left out."], "structure": {"cell": {"a": 4.688, "b": 17.806, "c": 9.528}, "sites": [["La", "4a", 0, 0, 0], ["La", "4c", 0, 0.2031, 0.25], ["Pt", "8f", 0, 0.3509, 0.5045], ["Sn", "4c", 0, 0.4161, 0.25], ["Sn", "4c", 0, 0.5741, 0.25], ["Sn", "8f", 0, 0.1982, 0.5927]], "relaxed_in": "r²SCAN", "starting_structure": "a calculated one from the Alexandria database"}, "values": {"plasma_frequency_eV": 3.4, "rms_fermi_velocity_1e5_m_per_s": 5.3, "resistivity_times_mean_free_path_1e-16_ohm_m2": 24.0, "lowest_plasma_frequency_eV": 2.67, "highest_plasma_frequency_eV": 3.89, "resistivity_times_mean_free_path_along_best_axis_1e-16_ohm_m2": 18.7, "resistivity_times_mean_free_path_along_worst_axis_1e-16_ohm_m2": 34.3}, "ground_state": {"method": "r²SCAN", "program": "dft", "energy_above_hull_meV_per_atom": 0, "magnetic_order": "none"}, "notes_on_the_results": {"notes": ["The plasma frequency is 3.89 eV along a, 3.53 along b and 2.67 along c, with a root mean square of 3.40. On their own k-mesh, these sums have 0.39 states per eV and atom at the Fermi level.", "The resistivity times λ is 18.7 × 10⁻¹⁶ Ω m² along a, 23.6 along b and 34.3 along c, with a harmonic mean of 24.0."]}, "run_times": {"this_property": ["r²SCAN single point with band energies, 10 runs (16 atoms, 108 k-points): from 13 s (bands at 45 k-points) to 2.4 min (bands at 320 k-points) on 16 vCPUs, summing to 8.4 min.", "BoltzTraP2, band interpolation and Boltzmann transport, 5 runs (16 atoms, 6 bands): from 2 s (45 irreducible k-points) to 13 s (1,672 irreducible k-points) on 4 vCPUs (AMD EPYC), summing to 26 s.", "Together these used 2.3 vCPU-hours."]}}